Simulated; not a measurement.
{"title": "F• breaking the Si–Ge dimer bond of (*Ge)₂(*GeF)SiF, from the Si side, on Si₀.₅Ge₀.₅(100)-(2×1), with one F on each dimer atom, at site 4", "sort": "a radical's attack on a dimer bond", "process": "chemical etching, by neutral molecules or atoms in a vacuum, with no ions, light or solvent", "equation": "(*Ge)₂(*GeF)SiF + F(g) → (*Ge)₂SiF₂ + *GeF•", "notation": "A star marks an atom that is bound to the rest of the solid, a dot a dangling bond, and (g) one molecule or atom in the gas.", "surface": "Si₀.₅Ge₀.₅(100)-(2×1), with one F on each dimer atom. It was made from the H-ended face, with F in place of each H.", "molecules": ["F, fluorine atom"], "series": [{"series": "A radical breaks one of a surface atom's bonds (the surface: Si₀.₅Ge₀.₅(100)-(2×1), with one F on each dimer atom; the site: 4; the bond: to *GeF (a dimer bond); the atom's end groups: F; the atom's bonds to the solid: 3; the atom that the radical attacks: the reacting one)", "what_changes": "the etchant", "here": "F"}, {"series": "A radical breaks one of a surface atom's bonds (the etchant: F; the surface: Si₀.₅Ge₀.₅(100)-(2×1), with one F on each dimer atom; the site: 4; the atom's end groups: F; the atom's bonds to the solid: 3; the atom that the radical attacks: the reacting one; the kind of bond: one to the solid)", "what_changes": "the bond", "here": "to *GeF (a dimer bond)"}, {"series": "A radical breaks one of a surface atom's bonds (the etchant: F; the atom's end groups: F; the atom's bonds to the solid: 3; the atom that the radical attacks: the reacting one; the kind of bond: one to the solid)", "what_changes": "the surface and its site, and where an atom has unlike bonds the one that breaks", "here": "Si₀.₅Ge₀.₅(100)-(2×1), with one F on each dimer atom; site 4; (*Ge)₂(*GeF)SiF; bond to *GeF (a dimer bond)"}, {"series": "A radical breaks one of a surface atom's bonds (the etchant: F; the surface: Si₀.₅Ge₀.₅(100)-(2×1), with one F on each dimer atom; the site: 4; the atom's end groups at first: F; the atom that the radical attacks: the reacting one; the kind of bond: one to the solid; the earlier steps' gas: F₂)", "what_changes": "the number of earlier steps on that atom, and where an atom has unlike bonds the one that breaks", "here": "0, (*Ge)₂(*GeF)SiF, bond to *GeF (a dimer bond)"}, {"series": "A radical breaks one of a surface atom's bonds (the etchant: X; the surface: Si₀.₅Ge₀.₅(100)-(2×1), with one X on each dimer atom; the site: atom 53, (*Ge)₂(*GeX)SiX; the bond: to *GeX (a dimer bond); the atom's end groups: X; the atom's bonds to the solid: 3; the atom that the radical attacks: the reacting one)", "what_changes": "the halogen X", "here": "F"}], "method": {"slab": "The slab was cut from the bulk crystal, with 7 atomic layers and an H-capped back. The lowest 2 layers and their H are held. For this record DFT relaxed all but the 32 held atoms of the slab's 80 (Ge₂₈Si₂₈H₁₆F₈), in a periodic cell of 11.07 by 11.07 Å at 90° (1.22 nm²) that is 25 Å high.", "dft": "Plane-wave PAW DFT, with a cutoff of 570 eV (around which the plane waves fade out), a 2×2 mesh of k-points shifted from Γ by 0.5 and 0.5 of a step, Gaussian smearing of 0.01 eV and a dipole correction. Each gas is one molecule in a box, at the same cutoff. Structures were converged on r²SCAN+rVV10's own forces, to 0.03 eV/Å unless a doubt says otherwise, by our optimiser, in which a learned potential only chooses the next point. Each energy is then a single point with a search for lower electronic states, magnetic ones included. The values in HSE06-D3(BJ), rev-vdW-DF2 and RPBE are such single points on r²SCAN+rVV10's structures, and not those methods' own minima or saddles. RPBE has no dispersion term, so can put a state that dispersion binds, as it does a large adsorbed molecule, far too high.", "search": "Paths were searched with the potential PET-MAD (PET-MAD-S 1.6, learned from r²SCAN without spin), with D3(BJ) added. From 1 choice of reacting atoms it relaxed 97 poses with the bonds half made, tried to climb from 5 of them to saddles, and drove the bonds from 10 other starts, and found 14 paths, repeats included. The lowest paths, if any, were then tried in DFT. A lower path, or another reaction altogether, may exist. Any barrier between the gas and the path's start wasn't searched for in DFT. Beside those counts, a second search from 23 new starts, with another learned potential, offered DFT one further path. Paths that begin after some other reaction were refused. The lowest product was also sought by a second search, from new starts. Products with no other broken bond were also sought from every side of the bond. The searches for paths gave DFT none of this step. In a further try DFT led the etchant to the bond along 5 open lines, which PET-MAD had helped to choose. On a line, one of the etchant's atoms was held near points 0.2 Å apart while the rest relaxed roughly, and was then let go. Saddles were sought freely from the humps of any line that ended as asked. Of 5 starts, 3 gave the step's new bonds with no other change, and 2 took the etchant to another atom or bond. The path that is given came from that try.", "clusters": "A value “on a cluster” is the slab's in HSE06-D3(BJ), plus the named method's less HSE06-D3(BJ)'s on H12F3Ge5Si4, which is cut from each structure around the reacting atoms, with H on its 12 cut bonds. A gas is its own cluster. Those runs are the DFT code's, all-electron and scalar-relativistic, with the functionals in x2c-TZVPPall with added diffuse functions, and with no counterpoise correction. Whatever the cluster leaves out, such as most of a molecule's binding by dispersion, stays the hybrid's. As a test of the cut, the change from r²SCAN+rVV10 to HSE06-D3(BJ) in the reaction energy differs by 0.09 eV between cluster and slab, or 2% of that value.", "zero_point_terms": "They are harmonic, from the vibrations of 10 atoms at and around the reacting bonds, with all the others held.", "warnings": "The optimiser's points go through the program's interface for dynamics, which can warn of a trajectory's energy whenever the search jumps to an unrelated structure. A real change of electronic state at a given structure shows against its single point, and is then listed as a doubt."}, "known_errors": ["For five abstractions of H from silanes and germane by H or Br atoms in the gas, whose measured activation energies are 0.03 to 0.22 eV, r²SCAN+rVV10 and HSE06-D3(BJ) gave no barrier, and CCSD(T) on r²SCAN+rVV10's paths was 67% too low, so all missed our mark. The highest step of one atom's removal didn't predict the measured activation energies of eight whole etches of Si and SiO₂, and missed our mark. Three of those, all by halogens or their atoms, had a stage for which no path to a stable product was found, and the other five were off by 0.8 eV on average (about 80%).", "In a random 44 steps with a whole barrier, a harder search from another seed moved that by a mean 0.04 eV (3%), and lowered no highest saddle by over 0.05 eV, but in two it found only a barrier 0.3 or 0.5 eV (5 or 48%) higher. Of eight with a partial or stray path, it lowered one by 1.05 eV (75% of those barriers' mean). Of 11 with no barrier, it gave a saddle in one. ", "Energies are electronic ones, extrapolated to no smearing, with no zero-point, thermal or entropy terms and no spin–orbit coupling. They hold for this slab and coverage, and the slab's size wasn't varied for this case."], "doubts": ["Semilocal DFT spreads an unpaired electron too widely, which usually lowers a radical's barriers, and can remove them.", "The alloy is one random arrangement, with each layer half Ge and every dimer Si–Ge, whereas Ge gathers at a real face."], "reacting_bonds": {"mechanism_searched": "The radical binds to the reacting Si atom, and the bond parts. An attack on the bond's other atom is another step.", "site_and_mechanism": "directly", "bonds_to_form": ["Si53–F81"], "bonds_to_break": ["Si53–Ge50"]}, "outcome": "No barrier was found along this path. DFT followed it to the reacted state. It starts 0.22 eV below the reactants apart, with the gas's nearest atom 3.0 Å from one of the surface's. The etchant was led in along one line, and was let go 2.0 Å from the atom at which it was aimed. From any point to a later one the energy rose by no more than 0.01 eV. On that line the radical first bound to the bond's other atom, and was led on from there. A free one would probably rest there, and the barrier onward from there isn't given.", "values": [{"quantity": "barrier from the path's start to its end, for a radical that is led past another atom"}, {"quantity": "reaction energy", "definition": "The energy of the path's end less that of the reactants apart. It's negative where the step releases energy. The product is the minimum in which this path ends, and may not be the lowest.", "eV": {"r²SCAN+rVV10": -4.49, "HSE06-D3(BJ)": -4.2, "rev-vdW-DF2": -4.59, "RPBE": -3.91, "ωB97M-V on a cluster": -4.42}, "agreement": "The slab's 3 methods with dispersion agree on the sign, and span 0.39 eV, or 9% of r²SCAN+rVV10's value. RPBE, without dispersion, has the same sign as r²SCAN+rVV10.", "zero_point_term_to_add_eV": {"r²SCAN+rVV10": 0.06}}], "notes": ["A separate search over sites and conformers found no product of this equation alone that lies more than 0.05 eV below this path's."], "states": {"about": "All of these are r²SCAN+rVV10's, unless a key names another method. An atom's number is its place in the cell, and a bonded neighbour is any atom within about 1.3 times the sum of the covalent radii, which at a saddle can be a mere contact. Energies count from the surface before the step, with any arriving gas far away. Bader's charges are left out where their basins were doubtful, and on a slab with covalent bonds between like atoms, where their signs can mislead. Löwdin's are on another scale, and are too positive by the electrons that their orbitals miss, as their mean shows. Atoms' moments are Hirshfeld's. A slab's gap and edges are those of the whole thin slab at its k-points, surface states and underside included, so they aren't the material's own. Those points omit Γ, so they can overstate even the slab's gap, and serve only to compare states. The dipole is the whole cell's, and is positive where its positive end is on top.", "in_order": [{"state": "the surface before the step", "is": "a minimum", "lengths_Å": {"Si53–Ge50": 2.46}, "bonded_neighbours_Å": {"Ge50": "F74 1.74, Si47 2.40, Si42 2.41, Si53 2.46", "Si53": "F77 1.59, Ge46 2.38, Ge45 2.39, Ge50 2.46"}, "loewdin_charges_e": {"Ge50": 0.53, "Si53": 0.78, "mean of all atoms": 0.04}, "gap_eV": {"r²SCAN+rVV10": 1.4, "HSE06-D3(BJ)": 1.82}, "band_edges_from_the_vacuum_eV": {"r²SCAN+rVV10": {"highest_filled": -7.02, "lowest_empty": -5.61}, "HSE06-D3(BJ)": {"highest_filled": -7.36, "lowest_empty": -5.54}}, "dipole_e_Å": -1.38}, {"state": "the arriving gas", "is": "an atom of F", "bonded_neighbours_Å": {"F81": "none"}, "loewdin_charges_e": {"F81": 0.0, "mean of all atoms": 0.0}, "moments_muB": {"molecule": 1.0, "F81": 1.0}}, {"state": "the path's start", "is": "no minimum, but the outer end of the line along which the etchant was led", "energy_eV": -0.22, "lengths_Å": {"Si53–F81": 3.99, "Si53–Ge50": 2.46}}, {"state": "the path's end", "is": "a minimum", "energy_eV": -4.49, "lengths_Å": {"Si53–F81": 1.59, "Si53–Ge50": 4.04}, "bonded_neighbours_Å": {"Ge50": "F74 1.79, Si47 2.42, Si42 2.43", "Si53": "F77 1.59, F81 1.59, Ge46 2.36, Ge45 2.37", "F81": "Si53 1.59"}, "loewdin_charges_e": {"Ge50": 0.55, "Si53": 1.3, "F81": -0.45, "mean of all atoms": 0.04}, "moments_muB": {"cell": 1.0, "Ge50": 0.53}, "gap_eV": {"r²SCAN+rVV10": 0.97, "HSE06-D3(BJ)": 1.39}, "dipole_e_Å": -1.2}]}, "structures": {"about": "Positions in Å of the reacting groups and the atoms that hold them, with the vacuum along +z. The minima and saddles are r²SCAN+rVV10's. The slab is periodic in its plane, so two bonded atoms may be printed a cell apart.", "the path's start": "Si42 6.96 6.85 13.86; Ge45 9.65 4.21 13.85; Ge46 12.37 6.95 13.93; Si47 9.77 9.64 13.92; Ge50 8.81 7.77 15.10; Si53 10.54 6.02 15.12; F74 8.32 8.28 16.69; F77 10.96 5.59 16.59; F81 8.52 5.88 18.56", "the path's end": "Si42 6.94 6.85 13.83; Ge45 9.66 4.17 13.83; Ge46 12.41 6.96 13.92; Si47 9.77 9.68 13.90; Ge50 8.22 8.36 15.23; Si53 11.07 5.49 15.20; F74 6.95 9.60 15.44; F77 12.03 4.52 16.00; F81 10.19 6.29 16.27"}, "run_times": ["r²SCAN+rVV10 relaxation, with the learned potential PET-MAD choosing the steps, 7 runs (80 to 81 atoms): 42 to 3,033 s each on 16 vCPUs (AMD EPYC, Intel Xeon).", "r²SCAN+rVV10 single point, with a search for lower electronic states, 12 runs (80 to 81 atoms): 64 to 1,475 s each on 16 vCPUs (AMD EPYC, AMD EPYC 9755, Intel Xeon, Intel Xeon 6975P-C).", "search for the step's paths with the learned potential PET-MAD and D3(BJ), 2 runs (81 atoms): 1,335 to 2,160 s each on 16 vCPUs (AMD EPYC).", "starts for a second search with the learned potential PET-MAD and D3(BJ), 2 runs (81 atoms): 72 to 120 s each on 8 vCPUs (AMD EPYC, Intel Xeon).", "searches for saddles and their ends with a learned potential, and not DFT, 2 runs (81 atoms): 34 to 62 s each on one shared H100.", "single points on a second search's paths with the learned potential PET-MAD and D3(BJ), 2 runs (81 atoms): 34 to 67 s each on 4 vCPUs (AMD EPYC, Intel Xeon).", "r²SCAN+rVV10 relaxation of a molecule in the DFT code, with the learned potential PET-MAD choosing the steps (1 atoms): 19 s on 8 vCPUs (AMD EPYC).", "r²SCAN+rVV10 single point of a molecule in the DFT code, with a search for lower electronic states (1 atoms): 22 s on 8 vCPUs (AMD EPYC).", "r²SCAN+rVV10 search for saddles and their ends in the DFT code, with the learned potential PET-MAD choosing the steps, 2 runs (81 atoms): 4,459 to 9,548 s each on 16 vCPUs (AMD EPYC, Intel Xeon).", "search for the lowest product with the learned potential PET-MAD and D3(BJ) (81 atoms): 214 s on 16 vCPUs (AMD EPYC).", "rev-vdW-DF2 single point of a molecule in the DFT code, with a search for lower electronic states (1 atoms): 17 s on 8 vCPUs (AMD EPYC).", "RPBE single point of a molecule in the DFT code, with a search for lower electronic states (1 atoms): 8 s on 8 vCPUs (AMD EPYC).", "HSE06-D3(BJ) single point of a molecule in the DFT code, with a search for lower electronic states (1 atoms): 10 s on 8 vCPUs (AMD EPYC).", "rev-vdW-DF2 single point, with a search for lower electronic states, 3 runs (80 to 81 atoms): 61 to 461 s each on 16 vCPUs (AMD EPYC, Intel Xeon).", "RPBE single point, with a search for lower electronic states, 3 runs (80 to 81 atoms): 67 to 102 s each on 16 vCPUs (AMD EPYC).", "HSE06-D3(BJ) single point, with a search for lower electronic states (80 atoms): 24 s on one H200.", "HSE06-D3(BJ) single point, with a search for lower electronic states (81 atoms): 792 s on 16 vCPUs (Intel Xeon 6975P-C).", "r²SCAN+rVV10 force constants by finite differences in the DFT code, 7 runs (80 to 81 atoms): 805 to 3,172 s each on 16 vCPUs (AMD EPYC 9755, Intel Xeon Platinum 8488C).", "r²SCAN+rVV10 force constants by finite differences in the DFT code (1 atoms): 24 s on 8 vCPUs (AMD EPYC).", "rev-vdW-DF2 single points on 3 structures in the DFT code, with a search for lower electronic states (81 atoms): 337 s on 16 vCPUs (AMD EPYC).", "RPBE single points on 3 structures in the DFT code, with a search for lower electronic states (81 atoms): 487 s on 16 vCPUs (AMD EPYC 9755).", "HSE06-D3(BJ) single points on 3 structures in the DFT code, with a search for lower electronic states (81 atoms): 3,788 s on 16 vCPUs (Intel Xeon).", "search for open lines to the bond with the learned potential PET-MAD and D3(BJ) (81 atoms): 621 s on 16 vCPUs (AMD EPYC).", "r²SCAN+rVV10 search for a direct attack in the DFT code, with the learned potential PET-MAD choosing the steps, 5 runs (81 atoms): 3,121 to 5,146 s each on 16 vCPUs (AMD EPYC, Intel Xeon).", "first guesses at the step's saddles with the learned potential PET-MAD and D3(BJ) (81 atoms): 75 s on 16 vCPUs (Intel Xeon).", "relaxations with a learned potential, and not DFT (81 atoms): 31 s on one shared H100.", "checks of the proposed structures with the learned potential PET-MAD and D3(BJ) (81 atoms): 16 s on 8 vCPUs (AMD EPYC).", "search for an intact product with the learned potential PET-MAD and D3(BJ) (81 atoms): 215 s on 16 vCPUs (AMD EPYC).", "HSE06-D3(BJ) single point, with a search for lower electronic states (81 atoms): 29 s on one H100.", "single points of a molecule or a capped cluster in HSE06-D3(BJ), ωB97M-V, r²SCAN+rVV10, in a triple-zeta basis, in the DFT code, 3 runs (1 to 24 atoms): 3 to 88 s each on 8 vCPUs (AMD EPYC, Intel Xeon)."]}